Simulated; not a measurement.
{"formula": "Sr3Ge2P4", "space_group": "P2_1/c", "property": "orbital make-up of the electronic states", "method": {"name": "r²SCAN+rVV10, with Löwdin's projections of the states", "program": "our DFT code", "known_error": "In our tests on 61 crystals, our DFT code and VASP agreed within 0.05 eV on a centre and 1 point on a share nine times in ten, but another choice of orbitals often changes a share by 10 to 60% of itself, and typically moves a centre by 0.1 eV, or by 0.3 for an early metal's d and 0.7 for a metal's p."}, "notes": ["Our DFT code projects the states on free atoms' orbitals, made orthogonal by Löwdin's method, and our own script averages over energy, so counts and shares are approximate.", "A shell's centre is the mean energy of the middle 80% of its filled states, over all its element's atoms, and its marks are the means around their 10% and 90% points. Its count includes its share of the bonds, so a formally empty shell has one too.", "Energies are from the valence-band top, and states are counted down to −17 eV. A shell may have gaps between its marks, so its centre is a mean and needn't be a level. Weight in a distant band can pull a mark far out, and the centre too.", "The shares of the highest filled and the lowest empty state are means over any states that are degenerate with them. Those within 0.3 eV can differ, since a flatter band nearby can outweigh that state.", "The rest of the states lies in shells that aren't named, such as most elements' outer s, or in no orbital, as between the atoms. Most metals' empty p shells aren't projected on, so their neighbours' counts and shares take in part of that weight.", "The empty d shell of Sr is projected on for the shares, and not for the counts.", "The d shell of Sr is wide enough to take in part of the neighbours' states, so its weight in the filled states can be too high.", "The remaining notes are on the crystal's structure and ground state.", "The gap in r²SCAN+rVV10 is typically 20 to 30% too narrow, by our tests."], "structure": {"cell": {"a": 7.447, "b": 18.101, "c": 7.25, "beta": 112.02}, "sites": [["Sr", "4e", 0.2163, 0.1845, 0.0108], ["Sr", "4e", 0.2566, 0.0645, 0.5118], ["Sr", "4e", 0.261, 0.5581, 0.5051], ["Ge", "4e", 0.212, 0.6274, 0.0263], ["Ge", "4e", 0.3138, 0.7411, 0.9088], ["P", "4e", 0.0105, 0.5604, 0.7577], ["P", "4e", 0.048, 0.6853, 0.2187], ["P", "4e", 0.4904, 0.5685, 0.2374], ["P", "4e", 0.4959, 0.7006, 0.718]], "relaxed_in": "r²SCAN+rVV10", "starting_structure": "a measured one from the Crystallography Open Database"}, "values": {"filled_shells": {"Ge 4s": {"electrons_per_atom": 1.3, "centre_eV": -9.3, "lower_mark_eV": -12.5, "upper_mark_eV": -4.9}, "Ge 4p": {"electrons_per_atom": 2.5, "centre_eV": null, "lower_mark_eV": null, "upper_mark_eV": -1.8}, "P 3p": {"electrons_per_atom": 4.3, "centre_eV": -1.89, "lower_mark_eV": -4.7, "upper_mark_eV": -0.6}}, "shares_within_0.3_eV_of_the_valence_band_top_percent": {"P 3p": 76, "Sr 4d": 11, "Ge 4p": 6, "Ge 4s": 3, "the rest": 3}, "shares_within_0.3_eV_of_the_conduction_band_bottom_percent": {"Sr 4d": 54, "P 3p": 18, "Ge 4s": 11, "Ge 4p": 9, "the rest": 8}, "shares_of_the_highest_filled_state_percent": {"P 3p": 79, "Sr 4d": 8, "Ge 4p": 7, "Ge 4s": 4, "the rest": 2}, "shares_of_the_lowest_empty_state_percent": {"Sr 4d": 60, "P 3p": 17, "Ge 4s": 8, "Ge 4p": 8, "the rest": 7}}, "ground_state": {"method": "r²SCAN+rVV10", "program": "our DFT code", "energy_above_hull_meV_per_atom": 0, "magnetic_order": "none"}, "notes_on_the_results": {"notes": ["Part of Ge 4p lies far down, among the s bands, which pull its lower mark down to −10.2 eV, and can pull its centre too, which comes out at −4.69 eV, so neither is given as a value."]}, "run_times": {"this_property": ["Our DFT code, r²SCAN+rVV10 single point with density of states, 2 runs (36 atoms, 48 k-points, 216-point k-mesh for the density of states): 2.3 min each on 16 vCPUs (AMD EPYC).", "Of these, the runs added for the analysis of the shells (methods run: r²SCAN+rVV10) used 37 vCPU-minutes.", "Of these, the runs added for the analysis of the band edges (methods run: r²SCAN+rVV10) used 37 vCPU-minutes.", "A calculation may also rest on runs that weren't added for it."]}}